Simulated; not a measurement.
{"formula": "Sr3Fe2MoO9", "space_group": "C2/m", "property": "a calculation that gave no result", "of": {"calculation": "the electrons' response", "settings": {"functional": "hse06"}}, "method": {"name": "the electrons' response in HSE06, for the crystal as relaxed in r²SCAN+U (U = 2.5 eV on Fe and 2.7 eV on Mo)", "program": "dft"}, "notes": ["The remaining notes are on the crystal's structure and ground state.", "In our tests on oxides, the gap in r²SCAN with a U missed measured ones by 0.5 eV on average, and was about as often too wide as too narrow.", "r²SCAN+U can choose the wrong magnetic order, or give one to a crystal that really has none."], "structure": {"cell": {"a": 17.563, "b": 7.934, "c": 5.549, "beta": 108.28}, "sites": [["Sr", "4g", 0, 0.2345, 0], ["Sr", "8j", 0.1598, 0.2417, 0.6571], ["Fe", "2c", 0, 0, 0.5], ["Fe", "2d", 0, 0.5, 0.5], ["Fe", "4i", 0.164, 0, 0.1633], ["Mo", "4i", 0.3325, 0, 0.8351], ["O", "4h", 0, 0.2555, 0.5], ["O", "4i", 0.0777, 0, 0.3046], ["O", "4i", 0.094, 0, 0.8226], ["O", "4i", 0.2424, 0, 0.5354], ["O", "4i", 0.2662, 0, 0.0486], ["O", "4i", 0.4017, 0, 0.6267], ["O", "4i", 0.4257, 0, 0.1281], ["O", "8j", 0.1699, 0.2583, 0.1692]], "relaxed_in": "r²SCAN+U (U = 2.5 eV on Fe and 2.7 eV on Mo)", "starting_structure": "a calculated one from the Materials Project"}, "ground_state": {"method": "r²SCAN+U", "program": "dft", "energy_above_hull_meV_per_atom": 1, "magnetic_order": "antiferromagnetic"}, "notes_on_the_results": {"notes": ["The electrons settled in another magnetic state."]}, "run_times": {"this_calculation": ["HSE06 single point (60 atoms, 8 k-points, spin-polarised): 66 s on 16 vCPUs (AMD EPYC).", "HSE06 DFPT permittivity and Born charges with their ground state (60 atoms, 8 k-points, spin-polarised): 3.1 h on 32 vCPUs (Intel Xeon).", "Together these used 99 vCPU-hours."]}}